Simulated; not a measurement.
{"formula": "Ca5Cu2", "space_group": "C2/c", "property": "plasma frequency and Fermi velocity", "method": {"name": "r²SCAN", "program": "The DFT code and BoltzTraP2 26.3.1", "known_error": "In our tests on 28 metals, its plasma frequencies missed the measured ones by 13% in the median and were mostly too high, most of all in the magnets Fe and FeSn, at 1.7 and 2.6 times the measured."}, "notes": ["BoltzTraP2 interpolated the bands from 2806 irreducible k-points. The sums over the Fermi surface are at 300 K, without spin–orbit coupling. The plasma frequency is Drude's, unscreened. All electrons are taken to have one mean free path λ, which isn't calculated. Correlations that make electrons heavier are left out."], "structure": {"cell": {"a": 16.933, "b": 6.84, "c": 7.601, "beta": 97.57}, "sites": [["Ca", "4e", 0, 0.0741, 0.25], ["Ca", "8f", 0.0926, 0.3987, 0.9189], ["Ca", "8f", 0.2161, 0.0802, 0.3146], ["Cu", "8f", 0.1108, 0.2055, 0.5807]], "relaxed_in": "r²SCAN", "starting_structure": "a calculated one, made by putting other elements into a structure from the Materials Project or the Crystallography Open Database and relaxing it with the learned potential PET-OMat"}, "values": {"plasma_frequency_eV": 3.06, "rms_fermi_velocity_1e5_m_per_s": 3.72, "resistivity_times_mean_free_path_1e-16_ohm_m2": 20.8, "lowest_plasma_frequency_eV": 2.97, "highest_plasma_frequency_eV": 3.2, "resistivity_times_mean_free_path_along_best_axis_1e-16_ohm_m2": 19.1, "resistivity_times_mean_free_path_along_worst_axis_1e-16_ohm_m2": 23.0}, "ground_state": {"method": "r²SCAN", "program": "dft", "energy_above_hull_meV_per_atom": 33, "magnetic_order": "none"}, "notes_on_the_results": {"notes": ["The plasma frequency is 3.20 eV along b, 3.00 at 12° from the normal to the bc plane and 2.97 at 12° from c, with a root mean square of 3.06. On their own k-mesh, these sums have 0.81 states per eV and atom at the Fermi level.", "The resistivity times λ is 19.1 × 10⁻¹⁶ Ω m² along b, 20.7 at 19° from the normal to the bc plane and 23.0 at 19° from c, with a harmonic mean of 20.8."]}, "run_times": {"this_property": ["r²SCAN single point with band energies, 12 runs (14 atoms, 100 k-points): from 21 s (bands at 57 k-points) to 67 s (bands at 935 k-points) on 16 vCPUs (AMD EPYC), summing to 8.1 min.", "BoltzTraP2, band interpolation and Boltzmann transport, 5 runs (14 atoms, 9 bands): from 4 s (57 irreducible k-points) to 44 s (2,806 irreducible k-points) on 4 vCPUs (AMD EPYC), summing to 64 s.", "Together these used 2.2 vCPU-hours."]}}